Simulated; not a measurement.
{"formula": "Co2Mn0.25Hf0.75Sn", "space_group": "Fm-3m", "property": "random alloy", "of": {"alloy": "Co2Mn1-xHfxSn", "x": 0.75}, "method": {"name": "r²SCAN on a special quasirandom cell of 64 atoms, at 0 K and without the entropy of mixing", "program": "The DFT code, and icet 4.0 for the arrangement", "known_error": "We have no test on such alloys, and in our tests on eight alloys of two metals, the mixing energy missed the measured or fitted one by 17 meV per atom on average, and by 48 in Cu–Au."}, "notes": ["In our tests on metals, r²SCAN made strong magnets' moments 14% too large on average, and gave moments to many that have no magnetic order, which can also shift a mixing energy.", "The cell holds only 4 Mn atoms, so it is a rough stand-in for a random alloy.", "The distances are means over each shared site's 8 nearest atoms.", "r²SCAN puts the magnetic metals Cr, Fe and Co too low in energy beside many of their compounds, so one that has been made can seem unstable, most of all where that element is among its competing phases. In our tests, the formation energies of CoSb, Co₂P, Zr₂Co, HfCo₂, FeGe, FeSi and Cr₃Si lay about 0.1 to 0.2 eV per atom above measured ones, but those of Pt's alloys with Cr or Fe (CrPt₃, FePt, FePt₃ and Fe₃Pt) lay about as far below. r²SCAN puts grey tin, the reference for Sn, about 0.1 eV per atom too far below white tin, the metal (against the real difference in Mehl et al., arXiv:2010.07168). So a metal's formation energy can be about 0.1 eV too high for each Sn atom, as our fit to measured intermetallics also finds, with a wide scatter. That changes its energy above the hull only where elemental Sn is a competing phase."], "values": {"mixing_energy_meV_per_atom": 17.1, "interaction_parameter_eV_per_shared_site": 0.364, "formation_energy_eV_per_atom": -0.308, "net_spin_moment_μB_per_atom": 0.69, "mean_sizes_of_spin_moments_in_atomic_spheres_μB": {"Co": 1.14, "Hf": 0.16, "Mn": 3.63}, "density_g_per_cm3": 10.9, "volume_Å3_per_atom": 14.63, "volume_above_vegards_law_percent": 0.5, "mean_nearest_neighbour_distances_Å": {"Co–Mn": 2.64, "Co–Hf": 2.68}}, "structure": {"cell": {"a": 6.163}, "sites": [["Co", "8c", 0.25, 0.25, 0.25], [{"Mn": 0.25, "Hf": 0.75}, "4a", 0, 0, 0], ["Sn", "4b", 0.5, 0.5, 0.5]], "relaxed_in": "r²SCAN", "starting_structure": "one between the relaxed Co2MnSn and Co2HfSn, both begun in the structure of Co2MnSn, which is a measured one from the Crystallography Open Database"}, "ground_state": {"method": "r²SCAN", "program": "dft", "energy_above_hull_meV_per_atom": 17}, "notes_on_the_results": {"notes": ["The mixing energy takes the end members on the cell's own k-points, and would be 17.0 meV per atom with them on their usual meshes. In our tests on small cells of metals, the k-points left errors of up to 4 meV per atom in the mixing energy.", "The cell's spins were started in the ferromagnetic order that was found for Co2HfSn, but any on Mn as they lie in Co2MnSn. No other start was tried, so a lower state may exist, and a real alloy's spins may be disordered. The mixing energy is taken from each end member's own lowest state, which for Co2MnSn is ferromagnetic.", "Co2HfSn has no spin on some or all of the sites of Mn, whose spins were started all parallel, which needn't be their own order.", "The structure is the supercell's average, in Co2MnSn's symmetry, and the atoms lie up to 0.05 Å from its sites. A learned potential took the relaxation's first steps, and DFT finished it.", "The formation energy is relative to ferromagnetic fcc Co (lower in r²SCAN than its usual form), hcp Hf, antiferromagnetic δ-Mn (lower in r²SCAN than its usual form) and grey Sn."]}, "run_times": {"this_property": ["r²SCAN single point, 10 runs (spin-polarised): from 4 s (4 atoms, 6×6×6 k-mesh) to 51 s (8 atoms, 864 k-points) on 4 vCPUs, summing to 3.0 min.", "r²SCAN relaxation, 4 runs (spin-polarised): from 6 s (4 atoms, 9×9×9 k-mesh, 4 steps) to 2.0 min (8 atoms, 392 k-points, 9 steps) on 4 vCPUs, summing to 2.9 min.", "r²SCAN relaxation (16 atoms, 200 k-points, spin-polarised, 5 steps): 18 s on 16 vCPUs (AMD EPYC).", "r²SCAN single point, 2 runs (spin-polarised, light settings): 29 s (4 atoms, 1,024 k-points) and 2.6 min (8 atoms, 512 k-points) on 4 vCPUs (Intel Xeon).", "r²SCAN single point with band energies (4 atoms, 16×16×16 k-mesh, bands at 145 k-points, spin-polarised): 16 s on 4 vCPUs (Intel Xeon 6975P-C).", "r²SCAN single point with density of states (4 atoms, 14×14×14 k-mesh, spin-polarised): 5 s on 16 vCPUs (AMD EPYC).", "r²SCAN+SOC single point with density of states (4 atoms, 14×14×14 k-mesh): 2.7 min on 4 vCPUs (AMD EPYC 9R45).", "The learned potential PET-OMat, first guess at the structure, which DFT may not use (4 atoms): 8 s on 4 vCPUs (Intel Xeon).", "r²SCAN single point, 11 runs: from 7 s (4 atoms, 6×6×6 k-mesh, spin-polarised) to 38 s (8 atoms, 720 k-points, spin-polarised) on 4 vCPUs (Intel Xeon), summing to 2.9 min.", "r²SCAN single point, 2 runs (16 atoms, spin-polarised): 13 s (256 k-points, light settings) and 24 s (384 k-points) on 16 vCPUs (AMD EPYC).", "r²SCAN single point (64 atoms, 5×5×5 k-mesh, spin-polarised): 9.4 min on 32 vCPUs (Intel Xeon).", "r²SCAN relaxation (4 atoms, 9×9×9 k-mesh, spin-polarised, 4 steps): 10 s on 4 vCPUs (Intel Xeon).", "r²SCAN relaxation, 6 runs (spin-polarised): from 10 s (4 atoms, 15×15×15 k-mesh, 4 steps) to 5.6 min (64 atoms, 48 k-points, 4 steps) on 16 vCPUs, summing to 6.9 min.", "r²SCAN single point with band energies, 2 runs (4 atoms, 15×15×15 k-mesh, spin-polarised): 15 s (bands at 11 k-points) and 33 s (bands at 132 k-points) on 4 vCPUs (Intel Xeon).", "The learned potential PET-OMat, relaxations of the shaken end members, with the choice of their supercell (64 atoms): 14 s on 4 vCPUs (Intel Xeon).", "icet and the learned potential PET-OMat, search for a special quasirandom structure, and its relaxation to start DFT from (64 atoms): 15 s on 4 vCPUs (Intel Xeon).", "Together these used 8.2 vCPU-hours.", "Of these, the runs added for a random alloy's supercell (methods run: r²SCAN, a learned potential) used 8.0 vCPU-hours.", "A calculation may also rest on runs that weren't added for it.", "Its runs, timed or not, include those on its pure end members."]}}